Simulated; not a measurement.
{"formula": "Na2CaCoF6", "space_group": "P2_1/c", "property": "electric field gradients and quadrupole couplings", "method": {"name": "r²SCAN+U (U = 2.3 eV on Co)", "program": "dft", "known_error": "In our tests on 74 crystals, none a known magnet or with a U, 83 quadrupole couplings lay typically 10% from the measured ones, but small ones can be far off, and in four salts with nearly degenerate d orbitals Fe's Mössbauer splittings were mostly 1.6 to 3 times too large."}, "notes": ["The gradients are for atoms at rest. Vzz is the tensor's principal value of largest size. A coupling is the size of eQVzz/h, for the isotope's tabulated quadrupole moment Q (Stone, IAEA, INDC(NDS)-0833, 2021). A site's number counts its element's sites in the structure's order.", "The gradients are those of the magnetic state, whose order, uneven filling of the orbitals or slight distortion can give a site a gradient or an asymmetry that the structure's symmetry forbids. Where it makes a site's atoms differ, the largest is given. An NQR line leaves out the hyperfine field of that order, which would split it.", "The remaining notes are on the crystal's structure and ground state.", "In our tests on five chlorides and bromides, the gap in r²SCAN with a U was up to 1.5 eV too narrow. We have tested no fluoride, whose gap may be several eV too narrow.", "r²SCAN+U can choose the wrong magnetic order, or give one to a crystal that really has none."], "caution": "The crystal's structure or ground state is in some doubt; see the notes after the results.", "structure": {"cell": {"a": 5.55, "b": 5.793, "c": 9.71, "beta": 124.23}, "sites": [["Na", "4e", 0.2705, 0.061, 0.7506], ["Ca", "2a", 0, 0, 0], ["Co", "2d", 0.5, 0, 0.5], ["F", "4e", 0.1336, 0.0639, 0.2628], ["F", "4e", 0.2709, 0.6843, 0.0671], ["F", "4e", 0.3928, 0.2061, 0.0704]], "relaxed_in": "r²SCAN+U (U = 2.3 eV on Co)", "starting_structure": "a calculated one from the Alexandria database"}, "values": {"sites": {"Na": {"Vzz_1e21_V_per_m2": -0.9, "asymmetry": 0.65, "Vzz_axis": "towards a neighbouring F", "isotope": "23Na", "quadrupole_coupling_size_MHz": 2.26, "highest_NQR_line_MHz": 1.21}, "Ca": {"Vzz_1e21_V_per_m2": 1.25, "asymmetry": 0.21, "isotope": "43Ca", "quadrupole_coupling_size_MHz": 1.23, "highest_NQR_line_MHz": 0.263}, "Co": {"Vzz_1e21_V_per_m2": 9.51, "asymmetry": 0.2, "isotope": "59Co", "quadrupole_coupling_size_MHz": 96.6, "highest_NQR_line_MHz": 20.6}, "F1": {"Vzz_1e21_V_per_m2": 4.35, "asymmetry": 0.22}, "F2": {"Vzz_1e21_V_per_m2": 4.53, "asymmetry": 0.11}, "F3": {"Vzz_1e21_V_per_m2": 4.54, "asymmetry": 0.26}}}, "ground_state": {"method": "r²SCAN+U", "program": "dft", "energy_above_hull_meV_per_atom": 43, "magnetic_order": "ferromagnetic", "kind_of_order_is_decided_in_this_method": false}, "notes_on_the_results": {"notes": ["The remaining notes are on the crystal's structure and ground state.", "The magnetic order is undecided, since the lowest states are too close to rank with confidence.", "The electrons with a U may settle in several states, and this is the lowest that a search found in this cell."]}, "run_times": {"this_property": ["r²SCAN+U single point with electric field gradients (20 atoms, 150 k-points, spin-polarised): 48 s on 16 vCPUs (Intel Xeon)."]}}